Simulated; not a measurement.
{"formula": "Nb2VIr", "space_group": "Ama2", "property": "plasma frequency and Fermi velocity", "method": {"name": "r²SCAN", "program": "The DFT code and BoltzTraP2 26.3.1", "known_error": "In our tests on 28 metals, its plasma frequencies missed the measured ones by 13% in the median and were mostly too high, most of all in the magnets Fe and FeSn, at 1.7 and 2.6 times the measured."}, "notes": ["BoltzTraP2 interpolated the bands from 637 irreducible k-points. The sums over the Fermi surface are at 300 K, without spin–orbit coupling. The plasma frequency is Drude's, unscreened. All electrons are taken to have one mean free path λ, which isn't calculated. Correlations that make electrons heavier are left out."], "structure": {"cell": {"a": 5.063, "b": 7.101, "c": 7.086}, "sites": [["Nb", "4a", 0, 0, 0], ["Nb", "4b", 0.25, 0.1246, 0.3814], ["V", "4b", 0.25, 0.3761, 0.1303], ["Ir", "4b", 0.25, 0.2474, 0.7533]], "relaxed_in": "r²SCAN", "starting_structure": "a calculated one from the Open Quantum Materials Database"}, "values": {"plasma_frequency_eV": 3.9, "rms_fermi_velocity_1e5_m_per_s": 4.12, "resistivity_times_mean_free_path_1e-16_ohm_m2": 14.1, "lowest_plasma_frequency_eV": 3.85, "highest_plasma_frequency_eV": 3.99, "resistivity_times_mean_free_path_along_best_axis_1e-16_ohm_m2": 13.6, "resistivity_times_mean_free_path_along_worst_axis_1e-16_ohm_m2": 14.4}, "ground_state": {"method": "r²SCAN", "program": "dft", "energy_above_hull_meV_per_atom": 49, "magnetic_order": "none"}, "notes_on_the_results": {"notes": ["The plasma frequency is 3.99 eV along a, 3.86 along b and 3.85 along c, with a root mean square of 3.90. On their own k-mesh, these sums have 0.55 states per eV and atom at the Fermi level.", "The resistivity times λ is 13.6 × 10⁻¹⁶ Ω m² along a, 14.4 along b and 14.4 along c, with a harmonic mean of 14.1."]}, "run_times": {"this_property": ["r²SCAN single point with band energies (8 atoms, 320 k-points, bands at 111 k-points): 16 s on 4 vCPUs (AMD EPYC).", "r²SCAN single point with band energies, 4 runs (8 atoms, 320 k-points): from 8 s (bands at 260 k-points) to 20 s (bands at 320 k-points) on 16 vCPUs (AMD EPYC), summing to 63 s.", "BoltzTraP2, band interpolation and Boltzmann transport, 3 runs (8 atoms, 7 bands): from 5 s (111 irreducible k-points) to 6 s (637 irreducible k-points) on 4 vCPUs (AMD EPYC), summing to 16 s.", "Together these used 19 vCPU-minutes."]}}